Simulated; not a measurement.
{"formula": "La2TiTaN5", "space_group": "Cmc2_1", "property": "band gap under pressure", "method": {"name": "r²SCAN, from cells of slightly less and more volume with the shape and atoms relaxed, at 0 K", "program": "dft", "known_error": "In our tests of r²SCAN on nine mostly stiff crystals without moments, the gap's dE/d ln V was on average 1.0 eV from the measured one and its dE/dP 7 meV per GPa, though a soft crystal's error per GPa can be many times that."}, "notes": ["The slopes leave out spin–orbit coupling, which can change them."], "caution": "Some of these results are doubtful; see the notes after them.", "structure": {"cell": {"a": 3.357, "b": 13.645, "c": 10.83}, "sites": [["La", "4a", 0, 0.1041, 0], ["La", "4a", 0, 0.1402, 0.3864], ["Ti", "4a", 0, 0.4631, 0.2281], ["Ta", "4a", 0, 0.2187, 0.6703], ["N", "4a", 0, 0.0551, 0.6431], ["N", "4a", 0, 0.2783, 0.0364], ["N", "4a", 0, 0.3141, 0.2847], ["N", "4a", 0, 0.362, 0.6852], ["N", "4a", 0, 0.496, 0.8928]], "relaxed_in": "r²SCAN", "starting_structure": "a calculated one from the Alexandria database"}, "values": {"gap_slope_with_pressure_meV_per_GPa": null, "gap_slope_with_log_volume_eV": null, "least_direct_gap_slope_with_log_volume_eV": null, "hydrostatic_bulk_modulus_GPa": null}, "ground_state": {"method": "r²SCAN", "program": "dft", "energy_above_hull_meV_per_atom": 47, "band_gap_eV": 0.53, "band_gap_with_spin_orbit_eV": 0.53, "magnetic_order": "none"}, "notes_on_the_results": {"notes": ["Under pressure the cell's shape doesn't follow smoothly, so the numbers that follow may be far off, and don't count as results. With 2% less and more volume (steps of 0.02 in ln V), and the shape and atoms relaxed, the pressure changes by +9.27 and −9.74 GPa, which is a bulk modulus of 475 GPa. Each 1% of volume changes a by 0.71%, b by −1.35% and c by 1.64%. The r²SCAN gap changes by +44 meV when squeezed and by +116 meV when stretched. Those make no single slope. The squeezed side alone gives a dE/d ln V of −2.20 eV and the stretched side 5.80, and neither counts as a result. The least direct gap changes by +45 meV when squeezed and by +139 meV when stretched. Those make no single slope. The squeezed side alone gives a dE/d ln V of −2.26 eV and the stretched side 6.95, and neither counts as a result.", "A small strain leads to a lower energy, so the structure may be unstable, and these results are for it with its symmetry kept.", "The remaining notes are on the crystal's structure and ground state.", "At its size, the gap in r²SCAN is typically 20 to 40% too narrow, by our tests, and can be under half the real one."]}, "run_times": {"this_property": ["r²SCAN relaxation in a fixed cell, 8 runs (18 atoms, 180 k-points): from 28 s (4 steps) to 56 s (7 steps) on 16 vCPUs (AMD EPYC), summing to 5.7 min.", "r²SCAN single point with band energies, 3 runs (18 atoms): from 13 s (120 k-points, bands at 29 k-points) to 14 s (120 k-points, bands at 27 k-points) on 16 vCPUs (AMD EPYC), summing to 40 s.", "Together these used 1.7 vCPU-hours."]}}